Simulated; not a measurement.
{"formula": "Gd4Ga2O9", "space_group": "P2_1/c", "property": "lattice thermal conductivity", "of": {"temperature_K": 600}, "method": {"name": "the phonons' Boltzmann equation with three-phonon, four-phonon and isotope scattering but none by spins, and wave-like tunnelling between branches, on forces from r²SCAN", "program": "The DFT code, phono3py 4.13 and FourPhonon 1.3, with our own scripts for the force constants", "known_error": "In our test of r²SCAN near 300 K on 7 crystals with such strongly damped phonons, it was typically a factor of 1.4 from the measured value, and mostly too low. None of those was a metal or a magnet, or held hydrogen."}, "notes": ["The crystal is taken as perfectly ordered, and any mixing of its elements on one kind of site, as in a solid solution, would usually lower the conductivity, and greatly if their masses differ widely.", "The conductivity is a mean over directions, for the perfect lattice as it is at 0 K, whether or not that survives to this temperature.", "The force constants were fitted to the forces in 70 randomly displaced supercells, with Born charges found by perturbation theory with PBEsol, on the crystal as relaxed in that.", "The forces are those of the antiferromagnetic state that was calculated, at 0 K. Heat that the spins carry is left out, and so is their scattering of phonons. That scattering would lower the lattice's part, above all where the spins are disordered. In our test at 300 K, MnF₂, MnO and MnTe, and NiO and Fe₂O₃ with a U, came out at 0.7 to 1.4 times their measured conductivities, but Cr₂O₃ at 3.4 times.", "The strongest bonds set the cubic forces' share, which says little of a loosely held atom.", "The carriers' medians are weighted by the heat that each mode carries, and that of the free path needn't be the product of the other two. These medians follow whichever modes still carry the heat, so more scattering can raise them.", "Branches are counted from the lowest at each wavevector.", "The phonons' mesh has 75 wavevectors, and a listed mode's share of the heat is that of all its equivalent wavevectors together. The modes nearest Γ also stand for the longer waves that the mesh misses, so their shares, and those of the lowest frequencies, depend on the mesh.", "Tunnelling between branches is in the conductivity, and is left out of the shares of the heat and of the medians.", "An element's sites are numbered in the order in which the structure lists them.", "The heat capacity and the diffusivity too are the vibrations' alone.", "Wavevectors q are in the reciprocal axes of the conventional cell.", "The remaining notes are on the crystal's structure and ground state.", "The gap in r²SCAN is typically 20 to 30% too narrow, by our tests.", "r²SCAN can choose the wrong magnetic order, or give one to a crystal that really has none."], "caution": "Some of these results are doubtful; see the notes after them.", "structure": {"cell": {"a": 7.505, "b": 10.684, "c": 11.408, "beta": 108.21}, "sites": [["Gd", "4e", 0.0839, 0.1156, 0.4093], ["Gd", "4e", 0.235, 0.6141, 0.7175], ["Gd", "4e", 0.2756, 0.0953, 0.8021], ["Gd", "4e", 0.4083, 0.631, 0.0593], ["Ga", "4e", 0.0851, 0.6777, 0.3877], ["Ga", "4e", 0.4488, 0.1725, 0.122], ["O", "4e", 0.0226, 0.5221, 0.3224], ["O", "4e", 0.0342, 0.2285, 0.7487], ["O", "4e", 0.1153, 0.7378, 0.5422], ["O", "4e", 0.189, 0.0044, 0.6048], ["O", "4e", 0.317, 0.2365, 0.9726], ["O", "4e", 0.32, 0.7314, 0.3848], ["O", "4e", 0.335, 0.0016, 0.3923], ["O", "4e", 0.4326, 0.0052, 0.142], ["O", "4e", 0.4773, 0.2417, 0.7675]], "relaxed_in": "r²SCAN", "starting_structure": "a calculated one from the Materials Project"}, "values": {"conductivity_W_per_m_K": 1.5, "conductivity_by_axis_W_per_m_K": {"a": 1.7, "b": 1.5, "c": 1.4}, "isotopically_pure_conductivity_W_per_m_K": 1.5, "conductivity_in_100_nm_grains_W_per_m_K": 1.3, "conductivity_by_axis_within_one_100_nm_grain_W_per_m_K": {"a": 1.5, "b": 1.2, "c": 1.2}, "frequency_below_which_heat_is_carried_in_100_nm_grains_cm-1": {"50%": 41, "90%": 121}, "percent_of_heat_by_the_lowest_three_branches_in_100_nm_grains": 75, "lattice_thermal_diffusivity_mm2_per_s": 0.57, "isochoric_heat_capacity_MJ_per_m3_K": 2.68, "heat_carriers": {"median_free_path_nm": 24, "median_speed_km_per_s": 2.6, "median_lifetime_ps": 8.2, "percent_of_heat_capacity_that_carries_half_the_heat": 0.25}, "frequency_below_which_heat_is_carried_cm-1": {"50%": 34, "90%": 103}, "percent_of_heat_by_frequency_cm-1": {"0 to 20": 9, "20 to 40": 50, "40 to 60": 25, "60 to 80": 4, "80 to 100": 2, "100 to 120": 3, "120 to 140": 1, "140 to 160": 1, "160 to 180": 1, "over 180": 5}, "percent_of_heat_by_branch": {"1": 34, "2": 37, "3": 11, "4": 3, "5": 2, "6": 0, "7 to 180": 13}, "modes_that_carry_the_most_heat": [{"branch": 1, "at": "q = (0, 0, 1/3)", "equivalent_wavevectors": 2, "frequency_cm-1": 29, "speed_km_per_s": 2.6, "lifetime_ps": 32, "percent_of_heat": 7.2}, {"branch": 2, "at": "q = (0, 1/5, 1/3)", "equivalent_wavevectors": 4, "frequency_cm-1": 34, "speed_km_per_s": 2.6, "lifetime_ps": 16, "percent_of_heat": 5.3}, {"branch": 2, "at": "q = (0, 1/5, 0)", "equivalent_wavevectors": 2, "frequency_cm-1": 19, "speed_km_per_s": 3.0, "lifetime_ps": 32, "percent_of_heat": 4.9}, {"branch": 2, "at": "q = (1/5, 1/5, 0)", "equivalent_wavevectors": 4, "frequency_cm-1": 34, "speed_km_per_s": 2.7, "lifetime_ps": 14, "percent_of_heat": 4.7}, {"branch": 1, "at": "q = (0, 1/5, 0)", "equivalent_wavevectors": 2, "frequency_cm-1": 18, "speed_km_per_s": 2.8, "lifetime_ps": 33, "percent_of_heat": 4.4}, {"branch": 1, "at": "q = (1/5, 1/5, 0)", "equivalent_wavevectors": 4, "frequency_cm-1": 31, "speed_km_per_s": 2.6, "lifetime_ps": 13, "percent_of_heat": 4.2}, {"branch": 2, "at": "q = (0, 0, 1/3)", "equivalent_wavevectors": 2, "frequency_cm-1": 29, "speed_km_per_s": 2.7, "lifetime_ps": 17, "percent_of_heat": 4.0}, {"branch": 2, "at": "q = (1/5, 0, 0)", "equivalent_wavevectors": 2, "frequency_cm-1": 29, "speed_km_per_s": 3.0, "lifetime_ps": 15, "percent_of_heat": 4.0}], "heat_capacity_weighted_anharmonic_linewidth_percent_of_frequency": 7.2, "cubic_forces_at_classical_thermal_displacements_percent_of_harmonic": 22, "four_phonon_percent_of_heat_carrying_phonons_scattering": 15, "tunnelling_percent_of_conductivity": 42}, "ground_state": {"method": "r²SCAN", "program": "dft", "energy_above_hull_meV_per_atom": 27, "magnetic_order": "antiferromagnetic", "kind_of_order_is_decided_in_this_method": false}, "notes_on_the_results": {"notes": ["The conductivity would be 12% higher without four-phonon scattering, and unchanged in the relaxation-time approximation.", "Our own correction for the longest sound waves, which phono3py's mesh samples poorly, gives 14% of the conductivity.", "The grains' walls are taken to scatter every phonon. The conductivity in grains includes 0.65 W/(m K) of tunnelling, which was calculated again with the walls' scattering added to the modes' widths. The values by axis within one grain include tunnelling.", "Tunnelling isn't calculated again for the mean values without four-phonon scattering and with one isotope of each element, but is held at 0.65 W/(m K).", "By the fitted force constants, the lowest optical mode at Γ is 59 cm⁻¹, with 63% of its kinetic energy on Gd (43% on Gd3 and 20% on Gd2) and 27% on Ga (15% on Ga2 and 12% on Ga1); and the lowest mode of the waves that double the cell, at q = (0, 0, 1/2), is 42 cm⁻¹, moving the atoms mostly along a, with 75% of its kinetic energy on Gd (20% on Gd4 and 19% on Gd2), 13% on O and 12% on Ga. A mode can be low because its atoms are heavy, so these shares needn't show which atom is held most loosely.", "At 600 K its phonons are strongly damped. Heat then also shifts their frequencies, which is left out, and can change the value by a third or more.", "A separate calculation of its harmonic spectrum, by frozen waves, found no imaginary mode at its own wavevectors.", "The remaining notes are on the crystal's structure and ground state.", "The magnetic order is undecided, since the lowest states are too close to rank with confidence."]}, "run_times": {"this_property": ["Drawing of randomly displaced supercells: 12 s on 4 vCPUs (Intel Xeon).", "r²SCAN single point, 57 runs (spin-polarised): from 59 s (180 atoms, 2 k-points) to 9.8 min (300 atoms, 4 k-points) on 16 vCPUs, summing to 3.1 h.", "r²SCAN single point, 17 runs (spin-polarised): from 4 s (240 atoms, 1 k-point) to 8 s (300 atoms, 2 k-points) on one H100 GPU, summing to 1.7 min.", "PBEsol single point (60 atoms, 12 k-points, spin-polarised): 59 s on 4 vCPUs (AMD EPYC 9R45).", "PBEsol single point (60 atoms, 48 k-points, spin-polarised): 5 s on one H100 GPU.", "PBEsol relaxation (60 atoms, 12 k-points, spin-polarised, 6 steps): 6 s on one H100 GPU.", "PBEsol single point with band energies, 2 runs (60 atoms, 48 k-points, spin-polarised): 1.7 min (bands at 5 k-points) and 3.4 min (bands at 54 k-points) on 16 vCPUs (AMD EPYC).", "PBEsol DFPT permittivity and Born charges with their ground state (60 atoms, 12 k-points, 48-point k-mesh for the field's response in a reduced basis, spin-polarised): 20 min on 32 vCPUs (AMD EPYC).", "phono3py and FourPhonon, phonon Boltzmann transport with three-phonon scattering and randomly sampled four-phonon processes, after a fit of force constants to given forces (60 atoms, 75 three-phonon q-points): 28 min on 32 vCPUs (Intel Xeon).", "Together these used 76 vCPU-hours and 1.9 min of an H100."]}}